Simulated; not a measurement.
{"formula": "Nd2Mn3Sb4S12", "space_group": "P-1", "property": "Mössbauer parameters", "of": {"nucleus": "121Sb"}, "method": {"name": "r²SCAN", "program": "our DFT code", "known_error": "In our tests its isomer shifts missed 16 measured ones by 0.5 mm/s on average, and its quadrupole couplings missed 83 measured ones of various elements, three of them Sb's, by 10% in the median."}, "notes": ["The parameters are for atoms at rest. Velocities are for the γ ray of 37.13 keV. The coupling is eQVzz, for the ground level's tabulated quadrupole moment Q of −543 mb (Stone, IAEA, INDC(NDS)-0833, 2021). A site's number counts its element's sites in the structure's order.", "The hyperfine field rests on the calculated magnetic order, leaves out its orbital and dipolar parts, and isn't given as a value. At Sb in Pd₂MnSb it was 15% too large (Phys. Rev. C 13, OSTI 7362589).", "The isomer shift is against InSb, from the density at the nucleus by a straight line that is fitted to the measured shifts of 16 sites. In our tests that line put InSb itself at +0.47 mm/s, and not at zero. How well it ranks similar crystals hasn't been tested. Any hyperfine field from the 4f moments of Nd is left out.", "Spin–orbit coupling is left out, which can move the gradients at and beside Sb. In our tests it moved some heavy elements' by next to nothing, and Bi's in Bi₂Se₃ by over half.", "The gradients are those of the magnetic state, whose order, uneven filling of the orbitals or slight distortion can give a site a gradient or an asymmetry that the structure's symmetry forbids.", "The remaining notes are on the crystal's structure and ground state.", "Nd is calculated as trivalent, with its 4f electrons held in the core, so their moment and levels are left out. Its PAW file is pslibrary's, regenerated with an added f projector that was set by agreement with VASP.", "The ground state's values with spin–orbit coupling are our DFT code's without it, plus the changes that VASP finds in r²SCAN, since our DFT code can't add it with our PAW files that hold 4f electrons in the core.", "r²SCAN can choose the wrong magnetic order, or give one to a crystal that really has none."], "caution": "The crystal's structure or ground state is in some doubt; see the notes after the results.", "values": {"sites": {"Sb1": {"isomer_shift_mm_per_s": -7.09, "quadrupole_coupling_mm_per_s": 6.69, "Vzz_1e21_V_per_m2": -15.3, "asymmetry": 0.22, "Vzz_axis": "at 13° to its shortest bond (to S)", "contact_hyperfine_field_T": null}, "Sb2": {"isomer_shift_mm_per_s": -5.82, "quadrupole_coupling_mm_per_s": 8.65, "Vzz_1e21_V_per_m2": -19.7, "asymmetry": 0.32, "Vzz_axis": "at 33° to its shortest bond (to S)", "contact_hyperfine_field_T": null}}, "mean_isomer_shift_mm_per_s": -6.46}, "structure": {"cell": {"a": 3.906, "b": 10.227, "c": 12.167, "alpha": 93.58, "beta": 98.3, "gamma": 100.84}, "sites": [["Nd", "2i", 0.1168, 0.3446, 0.8614], ["Mn", "1a", 0, 0, 0], ["Mn", "2i", 0.2267, 0.9947, 0.3827], ["Sb", "2i", 0.273, 0.7365, 0.82], ["Sb", "2i", 0.4855, 0.6652, 0.4488], ["S", "2i", 0.0912, 0.4717, 0.6505], ["S", "2i", 0.1369, 0.0849, 0.1966], ["S", "2i", 0.1856, 0.8626, 0.5441], ["S", "2i", 0.265, 0.4405, 0.103], ["S", "2i", 0.4148, 0.821, 0.0231], ["S", "2i", 0.4834, 0.1956, 0.7101]], "relaxed_in": "r²SCAN", "starting_structure": "a measured one from the Crystallography Open Database"}, "ground_state": {"method": "r²SCAN", "program": "our DFT code", "energy_above_hull_meV_per_atom": 10, "magnetic_order_without_4f_moments": "antiferromagnetic"}, "notes_on_the_results": {"notes": ["At Sb1 the calculation gives a contact hyperfine field of size 1.6 T.", "At Sb2 the calculation gives a contact hyperfine field of size 0.4 T.", "By Löwdin's projections, Sb1's valence shell holds 1.89 s and 2.29 p electrons, of which the p orbital along the axis of Vzz holds 0.83 electrons, and the two across it 0.73 each on average; Sb2's valence shell holds 1.85 s and 2.38 p electrons, of which the p orbital along the axis of Vzz holds 0.89 electrons, and the two across it 0.74 each on average. These counts move charge from anions to cations, so they compare only between sites with like neighbours, and to about 0.03 electron. In our tests an imbalance of under 0.2 electron followed the gradient poorly. In a few test crystals an s electron was worth about −19 mm/s of shift, and a p electron +1.", "The remaining notes are on the crystal's structure and ground state.", "The crystal's relaxation began in space group C2/m with 21 atoms in the primitive cell, and didn't keep that symmetry.", "Without a U, the gap in r²SCAN of a compound with moments on an open d shell can be several times too narrow."]}, "run_times": {"this_property": ["Our DFT code, r²SCAN single point with electric field gradients (42 atoms, 48 k-points, spin-polarised): 89 s on 16 vCPUs (AMD EPYC).", "Our DFT code, r²SCAN single point (42 atoms, 48 k-points, spin-polarised): 2.2 min on 16 vCPUs (AMD EPYC).", "Together these used 59 vCPU-minutes."]}}